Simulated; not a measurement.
{"material": "amorphous SiO₂/largely crystalline HfO₂ with an oxide layer of 50% Ba and 50% Ca", "family": "dipole layers between amorphous silica and largely crystalline hafnia", "design": {"dopant": "Ca", "codopant": "Ba", "share": 50}, "added_cations_1e14_per_cm2": {"Ba": 3.63, "Ca": 3.63}, "method": "Learned potentials made this structure. NEP89 quenched the two films, and PET-MAD relaxed them, and then, with every mass set to 25 u, melted the middle of the stack at 5000 K, held it at 3200 K for 4.5 ps, cooled it to 1400 K in 9 ps and then to 100 K, and relaxed it. r²SCAN at 500 eV (PAW, Γ point, dipole correction) then relaxed it for up to 12 steps, towards 0.12 eV/Å. Atoms tagged 0 stayed where the potentials put them, and those tagged 2 moved as one body. The undoped stacks' and crystalline oxides' values were calculated beforehand in the DFT code, with the same PAW files. A threshold shift is the vacuum step of a blank, which is the same stack with a layer of HfO₂, less this stack's.", "check_against_measurements": "This method missed its check: for six elements, differences between mean shifts were 0.32 V off, where 0.25 was allowed and predicting no change gives 0.44. That supports a large change's direction, and not its size. The other quantities are unchecked. No measured shift was compared for Ba. No measured shift was compared for Ca.", "limits": "There is no silicon channel, gate metal or fixed charge, and the layer was put at the interface by hand. The potentials have no explicit long-range electrostatics. PET-MAD's energies favour large dipoles more than r²SCAN's do, so it probably exaggerates differences between layers. The slab's free faces can set its gap. The melt's height is fixed by an assumed volume for each oxide, which the added thickness mostly repeats.", "note": "This is one small glass. Its step scatters from glass to glass by 0.6 to 1.2 V, depending on the layer, so only the mean of many is a prediction. A state's shares are as the DFT code divides it among the atoms, and another division would give other shares.", "zero_of_the_shifts": "The blank only adds HfO₂ to HfO₂, which should shift nothing, yet its vacuum step lies 0.26 ± 0.05 V from that of the stack with no layer, for an unknown cause. So the zero of these shifts is unsure by about that much, and those from the blank were mostly more negative than the measured ones.", "threshold_shift_of_all_cells_V": {"mean": -1.093, "standard_error": 0.077, "cells": 128, "mean_from_the_stack_with_no_layer": -0.828}, "r2SCAN": {"vacuum_step_hafnia_less_silica_eV": 0.674, "slab_gap_eV": 3.439, "highest_filled_state_shares": {"O": 0.91, "Si": 0.0, "Hf": 0.04, "Ca": 0.01, "Ba": 0.04}, "lowest_empty_state_shares": {"O": 0.72, "Si": 0.22, "Hf": 0.0, "Ca": 0.04, "Ba": 0.01}, "threshold_shift_V": -2.04, "largest_force_left_eV_per_angstrom": 0.11, "dopants": {"Ba": {"effective_coordination_number": 4.53, "oxygen_bond_angstrom": 2.654, "share_of_its_oxygens_on_Si": 0.44, "share_of_its_oxygens_on_Hf": 0.69}, "Ca": {"effective_coordination_number": 4.98, "oxygen_bond_angstrom": 2.306, "share_of_its_oxygens_on_Si": 0.53, "share_of_its_oxygens_on_Hf": 0.47}}, "Si_O_Si_bridges": 43, "oxygens_on_one_Si": 10, "O_O_bonds": 0}, "structure_from_the_learned_potentials": {"cell_angstrom": [10.5, 10.5, 29.0], "elements": "O O O O O Si Si O Si Si Si Si O O O O O O Si O O O Si O Si Si O Si Si O O O O O O Si O O O O Si O O O O Si Si Si O O O Si Si Si O O O O O O O Si O O O Si O O Si Si O O Hf O O O Hf Hf O O O O Hf O O Hf O O Hf O Hf O O O Hf O O O O O Hf Hf O O O O O O O Hf O O O O O O O Hf Hf Hf Hf O O O O O Hf O O Hf Hf O O Hf Hf O O Hf Hf O Hf Hf O O Ca O O Ba O O Ca Ba O O O Ca Ba Ca O Ba", "tags": "0001110111010010110000111011001110100011000101001010110000100111100011111221121121211121112222111222211222222112111211222111222222121121121112211111111111111111", "positions_angstrom": [[0.65, 7.372, 8.576], [7.923, 1.244, 8.805], [8.606, 9.774, 5.792], [6.313, 8.276, 10.27], [2.73, 10.199, 10.921], [7.362, 7.124, 9.93], [7.054, 9.508, 6.235], [7.11, 3.326, 10.25], [8.244, 2.815, 9.166], [6.078, 4.419, 10.885], [3.577, 5.791, 7.167], [3.465, 10.114, 12.433], [9.646, 9.429, 8.1], [1.666, 3.479, 5.24], [8.91, 7.663, 10.095], [0.365, 2.667, 7.338], [6.818, 2.763, 14.237], [2.661, 8.951, 13.181], [6.63, 6.561, 6.97], [2.725, 1.775, 6.862], [2.504, 6.864, 6.568], [7.392, 6.573, 8.415], [0.183, 1.811, 14.889], [1.63, 2.424, 14.393], [3.164, 1.867, 14.471], [6.426, 0.661, 8.542], [5.869, 0.328, 10.036], [0.578, 3.021, 10.734], [10.016, 9.482, 6.532], [9.395, 3.806, 5.467], [9.681, 3.093, 9.9], [3.325, 0.962, 15.761], [6.937, 5.824, 10.832], [0.58, 0.2, 6.348], [7.572, 9.747, 12.119], [1.262, 1.297, 7.351], [8.175, 3.65, 7.78], [7.003, 2.709, 5.541], [4.14, 3.178, 14.411], [4.643, 4.322, 10.109], [0.353, 3.848, 6.191], [1.536, 0.612, 8.78], [5.041, 6.431, 7.259], [0.725, 1.449, 11.147], [3.737, 4.37, 6.421], [1.36, 5.427, 12.429], [5.783, 1.675, 5.85], [3.136, 2.977, 5.856], [3.488, 1.077, 13.063], [4.432, 2.27, 5.123], [10.363, 2.556, 16.347], [7.929, 3.869, 6.194], [3.051, 4.636, 9.977], [1.328, 0.218, 10.311], [6.676, 9.743, 7.808], [6.801, 7.912, 6.065], [5.627, 1.62, 7.485], [6.175, 0.134, 5.408], [1.978, 3.402, 9.952], [0.434, 5.36, 6.808], [0.163, 8.031, 6.115], [10.071, 8.417, 9.276], [0.423, 9.322, 10.37], [5.769, 4.216, 12.443], [2.552, 5.599, 11.192], [0.928, 6.899, 7.021], [2.892, 5.455, 8.598], [7.207, 5.324, 6.083], [6.307, 9.672, 11.191], [5.604, 3.759, 14.052], [0.462, 4.077, 11.971], [5.853, 5.13, 14.89], [10.482, 2.343, 18.387], [1.503, 0.13, 21.864], [10.247, 8.235, 23.874], [6.777, 6.664, 20.137], [6.676, 7.935, 18.296], [3.25, 1.546, 22.348], [10.191, 9.301, 19.835], [5.396, 1.105, 18.081], [6.752, 0.177, 23.819], [0.074, 0.201, 15.042], [10.248, 6.795, 22.351], [1.318, 6.396, 18.206], [5.084, 6.445, 18.179], [10.198, 7.918, 18.184], [4.999, 7.91, 22.06], [3.272, 1.175, 20.147], [1.563, 10.294, 19.764], [2.16, 5.414, 13.776], [5.0, 9.383, 23.449], [8.511, 5.381, 21.865], [3.25, 0.177, 23.82], [8.496, 7.907, 22.063], [5.126, 5.252, 19.746], [1.678, 3.63, 18.474], [8.847, 5.508, 14.811], [6.746, 8.236, 23.877], [4.999, 2.661, 22.057], [6.751, 5.426, 23.82], [5.0, 4.132, 23.448], [1.289, 5.156, 19.702], [10.42, 7.939, 16.231], [10.252, 5.426, 23.824], [3.25, 5.428, 23.822], [3.25, 8.237, 23.875], [8.511, 0.13, 21.865], [1.502, 5.38, 21.865], [10.252, 0.175, 23.822], [3.285, 7.688, 18.354], [8.492, 1.483, 18.298], [8.5, 2.658, 22.062], [7.328, 3.794, 17.171], [6.752, 9.326, 19.897], [1.368, 0.918, 18.086], [1.499, 7.908, 22.064], [10.328, 1.318, 20.215], [7.451, 5.553, 16.165], [3.248, 6.797, 22.349], [6.747, 6.797, 22.351], [1.5, 9.382, 23.45], [3.208, 6.143, 20.074], [6.914, 4.111, 20.016], [4.765, 3.628, 18.735], [5.004, 0.134, 21.864], [10.252, 2.986, 23.872], [8.5, 9.381, 23.45], [6.748, 2.987, 23.873], [1.502, 2.658, 22.06], [1.502, 4.132, 23.449], [8.488, 10.436, 19.698], [3.252, 2.986, 23.874], [3.3, 9.107, 19.964], [8.474, 5.361, 19.773], [6.749, 1.548, 22.349], [8.477, 6.358, 17.991], [10.186, 6.538, 20.201], [8.503, 4.132, 23.449], [4.98, 10.383, 19.697], [6.751, 1.329, 20.288], [6.586, 2.62, 18.662], [10.251, 1.545, 22.348], [5.001, 5.382, 21.863], [9.929, 4.039, 19.464], [3.326, 2.112, 17.884], [4.954, 8.976, 18.099], [0.451, 6.739, 12.217], [7.791, 1.077, 15.746], [6.773, 7.455, 16.239], [9.508, 2.259, 13.911], [1.765, 9.649, 16.112], [4.574, 7.388, 14.632], [8.42, 9.093, 18.028], [3.049, 7.713, 16.4], [1.543, 8.885, 18.236], [8.538, 3.947, 13.199], [0.908, 5.296, 15.927], [2.092, 7.871, 11.247], [4.938, 9.522, 12.116], [9.452, 8.345, 13.888]]}, "structure_after_r2SCAN": {"cell_angstrom": [10.5, 10.5, 29.0], "elements": "O O O O O Si Si O Si Si Si Si O O O O O O Si O O O Si O Si Si O Si Si O O O O O O Si O O O O Si O O O O Si Si Si O O O Si Si Si O O O O O O O Si O O O Si O O Si Si O O Hf O O O Hf Hf O O O O Hf O O Hf O O Hf O Hf O O O Hf O O O O O Hf Hf O O O O O O O Hf O O O O O O O Hf Hf Hf Hf O O O O O Hf O O Hf Hf O O Hf Hf O O Hf Hf O Hf Hf O O Ca O O Ba O O Ca Ba O O O Ca Ba Ca O Ba", "tags": "0001110111010010110000111011001110100011000101001010110000100111100011111221121121211121112222111222211222222112111211222111222222121121121112211111111111111111", "positions_angstrom": [[0.65, 7.372, 8.576], [7.923, 1.244, 8.805], [8.606, 9.774, 5.792], [6.381, 8.302, 10.204], [2.738, 10.152, 10.937], [7.396, 7.115, 9.931], [7.054, 9.508, 6.235], [7.122, 3.345, 10.23], [8.252, 2.812, 9.167], [6.072, 4.428, 10.874], [3.577, 5.791, 7.167], [3.571, 10.118, 12.401], [9.646, 9.429, 8.1], [1.666, 3.479, 5.24], [8.947, 7.625, 10.092], [0.365, 2.667, 7.338], [6.921, 2.679, 14.03], [2.757, 9.071, 13.294], [6.63, 6.561, 6.97], [2.725, 1.775, 6.862], [2.504, 6.864, 6.568], [7.392, 6.573, 8.415], [0.378, 1.605, 14.739], [1.815, 2.204, 14.186], [3.371, 1.759, 14.346], [6.426, 0.661, 8.542], [5.834, 0.331, 10.011], [0.611, 2.98, 10.698], [10.016, 9.482, 6.532], [9.395, 3.806, 5.467], [9.706, 3.046, 9.866], [3.57, 0.756, 15.55], [6.928, 5.837, 10.833], [0.58, 0.2, 6.348], [7.561, 9.818, 12.09], [1.262, 1.297, 7.351], [8.175, 3.65, 7.78], [7.003, 2.709, 5.541], [4.274, 3.114, 14.472], [4.65, 4.356, 10.071], [0.353, 3.848, 6.191], [1.536, 0.612, 8.78], [5.041, 6.431, 7.259], [0.751, 1.422, 11.136], [3.737, 4.37, 6.421], [1.377, 5.356, 12.408], [5.783, 1.675, 5.85], [3.136, 2.977, 5.856], [3.801, 1.117, 12.887], [4.432, 2.27, 5.123], [10.637, 2.391, 16.174], [7.929, 3.869, 6.194], [3.051, 4.645, 9.971], [1.354, 0.187, 10.314], [6.676, 9.743, 7.808], [6.801, 7.912, 6.065], [5.627, 1.62, 7.485], [6.175, 0.134, 5.408], [2.013, 3.376, 9.93], [0.434, 5.36, 6.808], [0.163, 8.031, 6.115], [10.089, 8.413, 9.282], [0.44, 9.305, 10.37], [5.705, 4.206, 12.402], [2.482, 5.634, 11.116], [0.928, 6.899, 7.021], [2.892, 5.455, 8.598], [7.207, 5.324, 6.083], [6.325, 9.671, 11.149], [5.711, 3.698, 13.997], [0.457, 4.038, 11.915], [6.022, 5.046, 14.836], [10.843, 2.105, 18.188], [1.902, -0.122, 21.641], [10.646, 7.983, 23.651], [7.178, 6.426, 19.931], [7.103, 7.711, 18.12], [3.65, 1.294, 22.125], [10.609, 9.066, 19.666], [5.764, 0.855, 17.842], [7.151, -0.075, 23.596], [0.261, 0.007, 14.925], [10.648, 6.543, 22.128], [1.751, 6.169, 18.015], [5.574, 6.168, 17.895], [10.636, 7.674, 18.08], [5.398, 7.658, 21.838], [3.669, 0.934, 19.912], [1.967, 10.076, 19.547], [2.299, 5.23, 13.652], [5.399, 9.131, 23.226], [8.91, 5.129, 21.642], [3.649, -0.075, 23.598], [8.896, 7.655, 21.84], [5.532, 5.017, 19.516], [2.058, 3.406, 18.238], [9.03, 5.269, 14.679], [7.145, 7.984, 23.654], [5.398, 2.409, 21.834], [7.15, 5.174, 23.597], [5.399, 3.88, 23.225], [1.701, 4.908, 19.488], [10.819, 7.625, 16.106], [10.652, 5.174, 23.601], [3.649, 5.176, 23.599], [3.65, 7.985, 23.652], [8.91, -0.122, 21.642], [1.901, 5.128, 21.642], [10.651, -0.077, 23.599], [3.674, 7.458, 18.13], [8.863, 1.242, 18.087], [8.899, 2.406, 21.839], [7.615, 3.467, 16.882], [7.152, 9.081, 19.681], [1.731, 0.703, 17.878], [1.898, 7.656, 21.841], [10.703, 1.079, 19.996], [7.688, 5.321, 16.056], [3.647, 6.545, 22.127], [7.146, 6.545, 22.128], [1.899, 9.13, 23.227], [3.631, 5.91, 19.823], [7.319, 3.866, 19.773], [5.136, 3.38, 18.556], [5.404, -0.118, 21.641], [10.651, 2.733, 23.649], [8.899, 9.129, 23.227], [7.147, 2.735, 23.65], [1.902, 2.406, 21.838], [1.901, 3.879, 23.226], [8.892, 10.204, 19.49], [3.651, 2.734, 23.651], [3.7, 8.862, 19.734], [8.862, 5.117, 19.578], [7.148, 1.296, 22.126], [8.789, 6.076, 17.775], [10.583, 6.311, 19.953], [8.902, 3.88, 23.226], [5.371, 10.136, 19.477], [7.132, 1.067, 20.061], [6.948, 2.36, 18.461], [10.65, 1.293, 22.125], [5.4, 5.13, 21.64], [10.327, 3.822, 19.228], [3.694, 1.89, 17.677], [5.366, 8.716, 17.882], [0.446, 6.663, 12.341], [7.968, 0.975, 15.521], [7.246, 7.34, 15.974], [9.689, 2.07, 13.775], [2.039, 9.391, 15.835], [5.043, 7.438, 14.51], [8.858, 8.827, 17.858], [3.442, 7.521, 16.184], [1.941, 8.664, 18.021], [8.686, 3.75, 13.072], [1.175, 4.999, 15.831], [2.025, 7.901, 11.518], [4.952, 9.369, 12.022], [9.416, 8.064, 14.192]]}, "run_times": ["melt and quench of 2 cells with the learned potential PET-MAD, 64 runs (160 atoms): 1,966 to 6,242 s each on 4 vCPUs (AMD EPYC, Intel Xeon).", "r²SCAN relaxation, 128 runs (160 atoms): 118 to 1,112 s each on 16 vCPUs (AMD EPYC, Intel Xeon).", "HSE06 single point, 4 runs (160 atoms): 519 to 1,405 s each on 16 vCPUs (AMD EPYC, Intel Xeon)."]}